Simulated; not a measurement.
{"formula": "TaMoN", "space_group": "P4/nmm", "property": "dilute substitutional solute", "of": {"solute": "Al"}, "method": {"name": "r²SCAN supercell, relaxed in a fixed cell and corrected for its strain", "program": "dft", "known_error": "In pure non-magnetic metals, plain r²SCAN missed 22 measured heats of solution by 0.13 eV on average and up to 0.5, 32 changes of volume by 0.6 Å³ and up to 3.8, with transition metals' the worst, and 18 bindings with a vacancy by 0.07 eV and up to 0.2, and all three heats at saturation were 0.3 to 0.7 eV too high; no compound was checked."}, "notes": ["One atom of Al took the place of one of Ta or Mo or N in a supercell of 60 atoms that repeats every 9.7 Å, and the atoms were relaxed in the fixed cell. Each of three unlike sites was calculated.", "The values leave out spin–orbit coupling."], "structure": {"origin_choice": 2, "cell": {"a": 3.077, "c": 7.813}, "sites": [["Ta", "2c", 0.25, 0.25, 0.1663], ["Mo", "2c", 0.25, 0.25, 0.597], ["N", "2c", 0.25, 0.25, 0.8768]], "relaxed_in": "r²SCAN", "starting_structure": "a measured one from the Crystallography Open Database"}, "values": {"replaces": "Ta", "heat_of_solution_from_its_element_eV": -0.52, "chemical_potential_of_the_replaced_atom_for_that_heat_from_its_element_eV": -1.63, "heat_of_solution_at_saturation_eV": 1.65, "change_of_volume_Å3_per_solute_atom": -2.9}, "ground_state": {"method": "r²SCAN", "program": "dft", "energy_above_hull_meV_per_atom": 19, "magnetic_order": "none"}, "notes_on_the_results": {"notes": ["Its heat of solution on Ta is −0.52 eV, counted from fcc Al (space group Fm-3m), so dissolving it gives off heat. That is for the growth of the host that favours the solute most, with a chemical potential, counted from the element at 0 K, of −1.63 eV for Ta, in equilibrium with elemental Mo, solid TaN from the Materials Project and solid Mo₅N₆ (structure by analogy). The heat would be 0.58 eV on Mo and 6.68 eV on N, in the growth that favours each. So those differences needn't be site preferences. The Al prefers the site of Ta to that of Mo by 1.10 eV where the host is grown poorest in Ta or Mo, and the site of Ta to that of Mo by 0.06 eV where it is poorest in N. At saturation the heat on Ta is 1.65 eV, with chemical potentials, counted from the elements at 0 K, of −1.13 eV for Al and −0.59 eV for Ta, in equilibrium with solid TaN from the Materials Project and solid AlN from the Materials Project. The higher the heat at saturation, the less dissolves.", "With the Al on Ta, relaxing moves the nearest atoms: 5 N by 0.05 Å inwards. The Al ends 0.10 Å off the site, and as nearest neighbours has 5 N at 2.10 to 2.14 Å. By the cell's stress and the host's bulk modulus, each atom of Al would shrink the crystal by 2.9 Å³, or 24% of a mean atom's volume. This state has no moments, and no run started with one on the solute.", "On Mo the Al would change the volume by −1.0 Å³, and has 1 N at 2.27 Å and 4 Mo at 2.65 Å. On N it would change the volume by +14.4 Å³, and has 5 Ta at 2.37 Å and 1 Mo at 2.42 Å.", "No site between the atoms was calculated. Each cell was relaxed again after the Al had been pushed 0.3 Å off its place, so that no symmetry could hold it. That gained no more than 0.02 eV. A lower form may still have been missed. Zero-point motion and the entropy of vibrations are left out."]}, "run_times": {"this_property": ["Choice of a supercell: 3 s on 16 vCPUs (AMD EPYC).", "r²SCAN single point (6 atoms, 2,000 k-points): 20 s on 4 vCPUs (Intel Xeon 6975P-C).", "r²SCAN single point, 2 runs (6 atoms, 2,000 k-points): 19 to 21 s each on 4 vCPUs (AMD EPYC).", "r²SCAN single point, 6 runs (60 atoms): from 27 s (3×3×3 k-mesh, spin-polarised) to 93 s (200 k-points) on 16 vCPUs (AMD EPYC), summing to 5.5 min.", "r²SCAN relaxation in a fixed cell, 9 runs (60 atoms, 3×3×3 k-mesh): from 26 s (5 steps) to 89 s (7 steps) on 16 vCPUs (AMD EPYC), summing to 7.6 min.", "Together these used 3.6 vCPU-hours.", "Its runs, timed or not, include those on the perfect crystal, but not any shared ones behind its elements' energies and its competing phases."]}}